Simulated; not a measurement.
{"step": "(CH3)3CNH* → (CH3)3CN* + H*", "face": "Al₃Ta(110)", "about": "Part of a network of reactions for the thermal atomic layer deposition of Al3Ta on itself. The slab was cut from the crystal at rev-vdW-DF2's lattice (a = 3.846, c = 8.550 Å), and is 8.1 Å thick, with its lowest 57% of atoms held and Al outermost. In rev-vdW-DF2 it had the lowest surface energy of 23 endings of 9 low-index faces that aren't polar, each in its smallest cell, at chemical potentials midway between those of the film's equilibria with its two neighbouring solids. In rev-vdW-DF2's tests of this slab with Cl, CO and an adatom, a finer k-mesh than the energies' moved an energy of adsorption by up to 0.01 eV (0.7%), a wider cell (where the site was the same) by 0.01 eV (0.6%), and more held layers by 0.04 eV (2.3%), where the percentages are of those energies' mean size.", "method": "Plane-wave PAW DFT in our DFT code. rev-vdW-DF2 made the structures and vibrations, from starts that learned potentials proposed, and r²SCAN+rVV10, optB88-vdW and RPBE are single points on those structures. optB88-vdW is close kin to rev-vdW-DF2, so their agreement shows little, and RPBE has no dispersion, so it binds large fragments too weakly. A star marks what is adsorbed. Each fragment is alone in its cell on a clean face, where a film that grows is crowded and rough. Energies are electronic, with no zero-point energy unless they say so. The slab is Al66Ta18, with its lowest 48 atoms held, in a cell of 1.40 nm² by 25 Å, with a dipole correction. Its k-mesh is 2×2 shifted for structures and 3×3 for energies, which are extrapolated from a Gaussian smearing of 0.2 eV. Each energy had a search for lower electronic states. rev-vdW-DF2's also tested for a magnet, and the other methods have spin only where it found one. Wavenumbers are with the slab held still, so by the reduced mass the stretch of a bond to one of its atoms is too low, by up to about half where that atom is much the lighter. Reactants and products are each at their lowest found, and apart, from runs that aren't among those timed here. Atoms count as bonded within 1.22 times the sum of their covalent radii plus 0.1 Å, and hollows of different stacking aren't told apart.", "search": "The learned potential PET-MAD began 18 scans and 40 guesses with the bonds half made, and refined the lowest, which it also tried at 24 other places. Another learned potential climbed from 32 copies of the lowest tops. DFT tried 4 of the lowest paths, and a lower one may exist. Moves between sites and conformers are taken to be faster than the step. One calculator jumped between all these structures, which is the likely cause of any warning on its trajectory's energy.", "known_errors": ["Against 15 barriers of small molecules on Ru, Rh, Ir and NiAl, derived from measurements (three are those of functionals that match molecular beams, one of them RPBE), the mean absolute error was 0.41 eV (46% of the mean size) in rev-vdW-DF2, 0.50 (55%) in r²SCAN+rVV10, 0.35 (39%) in optB88-vdW and 0.16 (18%) in RPBE. On average rev-vdW-DF2 put the 7 from the gas 0.56 eV (77%) too low, the 5 splittings on the surface 0.29 eV (31%) too low and the 3 recombinations 0.28 eV (22%) too high. In rev-vdW-DF2, 29 differences between them of over 0.2 eV (0.87 on average) were 58% off, and 86% had the right sign. So rev-vdW-DF2 missed our pass mark (0.2 eV and 25%, with differences under 50% off and 85% right in sign). RPBE met it. Trends between faces are barely tested. No measured case had a halogen, a precursor or a large ligand, or was on Mo or a silicide.", "A random 162 steps were searched again on PET-MAD alone, about three times as hard and from another seed. In rev-vdW-DF2 its top was over 0.1 eV lower (about 14% of a typical barrier) in 24, and that much higher in 11. Only 10 of the lower ones were converged saddles that lead to the products, and those were at most 0.5 eV lower.", "As a test of the program alone, VASP made r²SCAN+rVV10 single points on the same structures for 1099 steps of smaller fragments without spin. Its barriers differed from our DFT code's by a mean 0.004 eV (0.6% of their mean size), and by at most 0.03."], "outcome": "The top is a saddle that was converged on DFT's forces, with a negative curvature along its mode. DFT relaxations from its two sides gave the structures before and after it. Those could stop at 0.05 eV/Å, so either may be a shelf and no true minimum.", "top_above_the_reactants_eV": {"rev-vdW-DF2": 1.23, "r²SCAN+rVV10": 1.31, "optB88-vdW": 1.25, "RPBE": 1.3, "range": "0.08 eV, 6% of their mean size (0.08 eV without RPBE)"}, "reaction_energy_eV": {"rev-vdW-DF2": 0.34, "r²SCAN+rVV10": 0.4, "optB88-vdW": 0.29, "RPBE": 0.69, "range": "0.40 eV, 93% of their mean size (0.11 eV without RPBE)", "signs": "agree"}, "rates": {"about": "By transition-state theory, at kT/h over the highest in free energy of the top and the two sides, with no tunnelling, diffusion or count of equivalent paths. Where two fragments meet, a constant is per site, and is to be multiplied by both coverages. The adsorbate's atoms vibrate harmonically on a rigid slab, with imaginary modes and those under 50 cm⁻¹ raised to that, which understates the entropy of what is loosely bound.", "°C": [200, 300, 400], "forward": {"rev-vdW-DF2_zero_point_change_to_the_top_eV": -0.23, "rev-vdW-DF2_prefactor_over_the_top_at_300_°C_per_s": "9.9e+12", "log10_rate_constant_per_s": {"rev-vdW-DF2": [2.2, 4.2, 5.6], "r²SCAN+rVV10": [1.3, 3.5, 4.9], "optB88-vdW": [2.1, 4.0, 5.4], "RPBE": [1.5, 3.6, 5.0], "range": [0.9, 0.7, 0.7], "range_without_RPBE": [0.9, 0.7, 0.7]}}, "backward": {"rev-vdW-DF2_zero_point_change_to_the_top_eV": -0.04, "rev-vdW-DF2_prefactor_over_the_top_at_300_°C_per_s": "1.7e+13", "log10_rate_constant_per_s": {"rev-vdW-DF2": [4.2, 5.8, 7.0], "r²SCAN+rVV10": [3.9, 5.6, 6.7], "optB88-vdW": [3.4, 5.1, 6.4], "RPBE": [7.1, 8.2, 9.0], "range": [3.7, 3.1, 2.6], "range_without_RPBE": [0.8, 0.7, 0.6]}}}, "in_rev-vdW-DF2": {"apart": {"(CH3)3CNH*": "N to 2 Al", "(CH3)3CN*": "N to 2 Al and 1 Ta", "H*": "H to 2 Al"}, "along_the_path": {"before": {"eV_against_the_top_on_the_structures_mesh": -1.22, "parting_N14–H15_Å": 1.03, "bonded": "N to 2 Al"}, "top": {"eV_against_the_top_on_the_structures_mesh": 0.0, "parting_N14–H15_Å": 1.5, "bonded": "N to 2 Al; H to 1 Ta"}, "after": {"eV_against_the_top_on_the_structures_mesh": -0.54, "parting_N14–H15_Å": 2.24, "bonded": "N to 2 Al; H to 1 Ta"}}, "at_the_top": {"bonds_to_the_slab_Å": {"N14–Al(s)": [1.9, 1.9], "H15–Ta(s)": [2.09]}, "own_bonds_Å": {"C1–C5": 1.53, "C5–C6": 1.54, "C5–C10": 1.53, "C5–N14": 1.48}, "bader_charge_e": -1.47, "bader_charges_e": {"C1": 0.02, "C5": 0.36, "C6": 0.02, "C10": 0.02, "N14": -1.64}, "work_function_eV": {"clean": 4.01, "with_it": 3.85}, "d_band_centre_of_the_bonded_atoms_when_clean_eV": 0.47, "largest_move_of_a_slab_atom_Å": 0.14, "wavenumbers_cm-1": "1305i 38 55 77 179 204 231 245 282 289 354 377 468 490 594 674 765 895 898 929 935 964 1014 1018 1169 1199 1209 1339 1341 1369 1421 1424 1425 1443 1446 1454 2917 2919 2925 2985 2986 2989 2991 3002 3009", "structure_Å": "C1 0.00 0.00 3.48; H2 0.07 -1.08 3.27; H3 0.89 0.49 3.05; H4 0.02 0.14 4.57; C5 -1.28 0.58 2.87; C6 -1.35 2.10 3.13; H7 -0.48 2.60 2.68; H8 -1.35 2.31 4.21; H9 -2.26 2.53 2.68; C10 -2.51 -0.11 3.48; H11 -2.49 -1.19 3.28; H12 -2.54 0.04 4.57; H13 -3.44 0.31 3.05; N14 -1.28 0.34 1.41; H15 -1.28 -0.96 0.65; Al(s) -2.67 0.48 0.12; Al(s) 0.12 0.49 0.13; Ta(s) -1.28 -1.72 -1.30"}}, "run_times": ["a search for a fragment's poses with the learned potential PET-MAD (99 atoms): 665 s on 16 vCPUs (AMD EPYC).", "a search for a step's saddles with the learned potential PET-MAD (99 atoms): 1,071 s on 16 vCPUs (Intel Xeon).", "rev-vdW-DF2 search for a saddle and its ends in our DFT code, with the learned potential PET-MAD choosing the steps, 2 runs (99 atoms): 516 to 1,069 s each on 16 vCPUs (Intel Xeon).", "rev-vdW-DF2 relaxation of a slab in our DFT code (84 atoms): 35 s on 16 vCPUs (AMD EPYC).", "rev-vdW-DF2 single point on a slab in our DFT code, with a search for lower electronic states, 3 runs (84 to 99 atoms): 18 to 723 s each on 16 vCPUs (AMD EPYC, Intel Xeon).", "r²SCAN+rVV10 single point on a slab in our DFT code, with a search for lower electronic states, 2 runs (84 to 99 atoms): 126 to 159 s each on 16 vCPUs (AMD EPYC).", "optB88-vdW single point on a slab in our DFT code, with a search for lower electronic states, 2 runs (84 to 99 atoms): 29 to 90 s each on 16 vCPUs (AMD EPYC, Intel Xeon).", "RPBE single point on a slab in our DFT code, with a search for lower electronic states, 2 runs (84 to 99 atoms): 28 to 39 s each on 16 vCPUs (AMD EPYC).", "searches for saddles and their ends with a learned potential, and not DFT (99 atoms): 7 s on one shared H100.", "rev-vdW-DF2 force constants of an adsorbate by finite differences in our DFT code, 3 runs (99 atoms): 473 to 1,886 s each on 16 vCPUs (AMD EPYC, Intel Xeon)."]}